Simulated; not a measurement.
{"formula": "CoP2O6", "space_group": "C2/c", "property": "band gap and magnetic moments under pressure", "method": {"name": "r²SCAN+U (U = 2.3 eV on Co), from cells of slightly less and more volume with the shape and atoms relaxed, at 0 K", "program": "dft", "known_error": "In our tests of r²SCAN on nine mostly stiff crystals without moments, the gap's dE/d ln V was on average 1.0 eV from the measured one and its dE/dP 7 meV per GPa, though a soft crystal's error per GPa can be many times that, and those tests say nothing of a magnet's slopes."}, "notes": ["The remaining notes are on the crystal's structure and ground state.", "In our tests on oxides, the gap in r²SCAN with a U missed measured ones by 0.5 eV on average, and was about as often too wide as too narrow.", "r²SCAN+U can choose the wrong magnetic order, or give one to a crystal that really has none."], "caution": "The crystal's structure or ground state is in some doubt; see the notes after the results.", "values": {"gap_slope_with_pressure_meV_per_GPa": -19.1, "gap_slope_with_log_volume_eV": 1.29, "least_direct_gap_slope_with_log_volume_eV": 1.25, "log_moment_slope_with_log_volume": 0.01, "hydrostatic_bulk_modulus_GPa": 67.9}, "structure": {"cell": {"a": 11.808, "b": 8.31, "c": 9.961, "beta": 118.6}, "sites": [["Co", "4c", 0.25, 0.25, 0], ["Co", "4e", 0, 0.5527, 0.25], ["P", "8f", 0.009, 0.2372, 0.4764], ["P", "8f", 0.1964, 0.0077, 0.6957], ["O", "8f", 0.0348, 0.3795, 0.408], ["O", "8f", 0.0477, 0.2574, 0.917], ["O", "8f", 0.0793, 0.113, 0.1558], ["O", "8f", 0.1406, 0.1387, 0.5622], ["O", "8f", 0.201, 0.4197, 0.8239], ["O", "8f", 0.2329, 0.0791, 0.846]], "relaxed_in": "r²SCAN+U (U = 2.3 eV on Co)", "starting_structure": "a measured one from the Crystallography Open Database"}, "ground_state": {"method": "r²SCAN+U", "program": "dft", "energy_above_hull_meV_per_atom": 0, "band_gap_eV": 3.68, "magnetic_order": "ferrimagnetic", "kind_of_order_is_decided_in_this_method": false}, "notes_on_the_results": {"notes": ["With 2% less and more volume (steps of 0.02 in ln V), and the shape and atoms relaxed, in the same magnetic order, the pressure changes by +1.40 and −1.32 GPa, which is a bulk modulus of 67.9 GPa. Each 1% of volume changes a by 0.54%, b by 0.18% and c by 0.36%, and the angles too.", "The r²SCAN+U gap changes by −27 meV when squeezed and by +24 meV when stretched, so dE/d ln V is 1.29 eV and dE/dP is −19.1 meV per GPa.", "The least direct gap changes by −26 meV when squeezed and by +23 meV when stretched, so its dE/d ln V is 1.25 eV and its dE/dP is −18.4 meV per GPa.", "The integral of the spin density's size, which is 0.33 μB per atom, changes by −0.03% when squeezed and by +0.03% when stretched, so d ln m/d ln V is 0.01. The net moment doesn't change.", "The remaining notes are on the crystal's structure and ground state.", "The magnetic order is undecided, since the lowest states are too close to rank with confidence."]}, "run_times": {"this_property": ["r²SCAN+U relaxation in a fixed cell, 9 runs (36 atoms, 100 k-points, spin-polarised): from 1.8 min (2 steps) to 5.0 min (7 steps) on 16 vCPUs (AMD EPYC), summing to 34 min.", "r²SCAN+U single point with band energies, 3 runs (36 atoms, 100 k-points, spin-polarised): from 63 s to 76 s (both of those: bands at 55 k-points) on 16 vCPUs (AMD EPYC), summing to 3.5 min.", "Together these used 10 vCPU-hours."]}}